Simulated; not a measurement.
{"formula": "PtS2", "space_group": "R-3m", "property": "point defect", "of": {"defect": "interstitial Li"}, "method": {"name": "HSE06 supercell at one k-point, with the atoms held where r²SCAN+rVV10 left them after a search in PBEsol, and corrected for its size", "program": "VASP 6.6.1, with our DFT code for the band gap and the permittivities, and pydefect 0.10.1 for the correction"}, "notes": ["Charges from +1 to −3 were calculated, in a supercell of 48 atoms whose images lie 10.2 Å apart. There, at one mean-value k-point, away from Γ, VASP relaxed nine defect structures with PBEsol, and then, with r²SCAN+rVV10, the best at each charge that the defect held. A relaxation stops, often at its first step in the second functional, once it is predicted to gain under 4 meV more in the first or 8 meV in the second, and that gain is counted. One that runs out of steps may have up to 50 meV left. The size correction (after Kumagai and Oba) uses a static permittivity of 4.1 to 13.3 by axis.", "This method can miss carriers that trap themselves on low-spin Co in its oxides, so it may miss one on Pt here, and a shallow level may in truth be deep.", "Only the nearest neighbours are listed, so longer bonds may be left out.", "A shallow level's depth isn't the hybrid's own, since the model takes its mass and permittivity from the study in r²SCAN.", "The remaining notes are on the crystal's structure and ground state.", "The gap in r²SCAN+rVV10 is typically 20 to 30% too narrow, by our tests."], "structure": {"cell": {"a": 3.523, "c": 18.561}, "sites": [["Pt", "3a", 0, 0, 0], ["S", "6c", 0, 0, 0.4005]], "relaxed_in": "r²SCAN+rVV10", "starting_structure": "a calculated one from the Alexandria database"}, "values": {"host_band_gap_eV": 2.07, "stable_charges": [1, 0], "further_charges_may_be_stable": true, "transition_levels": [{"charges": "+1/0", "above_valence_band_eV": 2.0, "below_conduction_band_eV": 0.07, "kind": "shallow donor"}]}, "ground_state": {"method": "r²SCAN+rVV10", "program": "our DFT code", "energy_above_hull_meV_per_atom": 38, "magnetic_order": "none"}, "notes_on_the_results": {"notes": ["VASP then ran HSE06 on two of the defect's structures and on the perfect cell, with the atoms held. Those are the states that were stable in r²SCAN or might become so, and the hybrid hasn't tested any other charge. The valence-band top is the perfect cell's highest level, moved by r²SCAN's step from its k-point to the true top, and the gap of 2.1 eV is HSE06's by our DFT code. These values leave out spin–orbit coupling, which widens the ground state's gap by 0.03 eV.", "As the Fermi level rises through the gap, the defect's charge goes from +1 to 0. (+1/0) is shallow: no deeper state of its electron was found, and a hydrogen-like model with a calculated band mass of 0.42 free-electron masses binds it by roughly 0.07 eV. No negative state was found to be stable in the gap (but no starting structure put a second electron into the first one's distortion).", "Counting from the valence-band top, the study from r²SCAN+rVV10's energies, in the same gap, has (+1/0) at 1.97 eV. That study's energy at a charge of 0 isn't plain r²SCAN's, whose self-interaction tends to spread a carrier. The trapped electron's energy is taken from its orbital, as calculated in the same structure without that carrier. Not all of that study's levels are settled.", "At a charge of +1, it has 6 S at 2.65 to 2.85 Å and 1 Pt at 3.01 Å.", "The remaining notes are on the crystal's structure and ground state.", "The crystal lies 38 meV per atom above another structure of this formula, a measured one (COD 1541044) in space group P-3m1."], "on_the_method": {"known_error": "This sort of defect wasn't checked systematically, but donors' levels deeper than 0.1 eV were 0.3 eV from measured ones on average, and anion vacancies' 0.5 eV."}}, "run_times": {"this_property": ["Our DFT code, r²SCAN single point, 2 runs (3 atoms): 3 s (196 k-points) and 5 s (578 k-points) on 4 vCPUs (AMD EPYC).", "Our DFT code, r²SCAN single point with band energies, 3 runs (3 atoms, 196 k-points): from 3 s (bands at 100 k-points) to 5 s (bands at 70 k-points) on 4 vCPUs (AMD EPYC), summing to 11 s.", "Our DFT code, HSE06 single point with band energies (3 atoms, 196 k-points, bands at 6 k-points): 31 s on 16 vCPUs (AMD EPYC).", "Our DFT code, r²SCAN single point with band energies (3 atoms, 256 k-points, bands at 4 k-points): 5 s on 4 vCPUs (AMD EPYC).", "Our DFT code, r²SCAN DFPT Γ-point phonons, permittivity and Born charges with their ground state (3 atoms, 256 k-points, further k-points of its own for the field's response): 29 s on 4 vCPUs (AMD EPYC).", "pydefect, finite-size charge corrections, 16 runs: 2 to 3 s each on 4 vCPUs, summing to 37 s.", "Its runs, timed or not, include those on the perfect crystal, and the semilocal search for the defect's structures."]}}